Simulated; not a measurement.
{"reaction": "BiH2(NHMe) → BiH + MeNH2", "what": "Reductive elimination of H–NHMe from dihydrido(methylamido)bismuth, in the gas", "ligands": {"NHMe": "methylamido"}, "about": "Each species is calculated as one uncharged molecule in vacuum, in its lowest form found, whatever its form in a real solid, liquid or vapour. Molecules are chosen to fill series, and some have never been made.", "series": ["Reductive elimination of H–NHMe from MH2(NHMe), in the gas", "Reductive elimination of H–X from BiH2X, in the gas"], "method": {"program": "The DFT code, in Gaussian basis sets, with all electrons and scalar relativity (X2C).", "structures": "Shapes, conformers and spins were searched with the learned potential OrbMol-v2. The lowest few of each spin were then relaxed in PBE0-D3(BJ), which also gave the harmonic vibrations. That used x2c-TZVPPall on C and H, and the energies' basis on other atoms.", "energies": "Single points on those structures, each with a search for lower electronic states, in x2c-TZVPPall (quadruple zeta from K on) with added diffuse functions, and with no counterpoise correction. Open shells are unrestricted, and so is a singlet where that lowers it. Each species has the spin that is lowest in ωB97M-V, which is the main method. ωB97M(2) is a double hybrid.", "CCSD(T)": "On restricted Hartree–Fock orbitals, in x2c-TZVPPall, plus MP2's change on going to x2c-QZVPPall with added diffuse functions. Hf to Hg instead have cc-pwCVTZ-PP and cc-pwCVQZ-PP, with core potentials. The valence is correlated, with any shells just under it, and the rest is frozen. It isn't extrapolated to a complete basis.", "thermal_terms": "An ideal gas at 1 bar, of rigid rotors with PBE0-D3(BJ)'s unscaled harmonic vibrations. The entropy of modes under about 100 cm⁻¹ is damped by Grimme's formula. Only one conformer counts, so entropies and free energies of floppy molecules are rough. All the methods share these terms, and the spin–orbit shift.", "charges_and_bond_orders": "Intrinsic charges and spin populations come from the DFT code's own form of intrinsic atomic orbitals, and bond orders are Wiberg–Mayer indices in similar orbitals.", "spin_orbit_coupling": "Its shift is that of self-consistent two-component PBE0, in a triple-zeta basis with spin–orbit core potentials on heavy atoms. A light degenerate radical has its first-order lowering instead, and a free F, Cl or Br atom has its hydride's shift plus that lowering (an atom's from the DFT code's built-in PBE atom)."}, "check_against_measurements": "This reaction counts as unchecked, as the check had too few cases like it. On 16 measured enthalpies of reductive elimination (of H2, CH4, SiH4 or a halogen, mostly from groups 13 and 14), ωB97M-V is off by a mean of 11 kJ/mol (3.7%), and passes the marks that were set beforehand.", "check_of_the_search": "Of 139 random reactions that were searched again, with 2.5 times the effort and other random starts, 0 of 263 species and 2 of 32 saddles came out over 4 kJ/mol lower. The largest fall in a barrier was 41 kJ/mol (13%). The reaction enthalpies moved by a mean of 0.1 kJ/mol (0.04%). That leaves out 1 whose repeat hadn't ended.", "doubts": ["BiH has a degenerate ground state, whose spin–orbit lowering (about 30 kJ/mol to first order) is treated only roughly, and may be missed in part or wholly. Every method shares that error."], "products_less_reactants": {"enthalpy_at_298_K_kJ_per_mol": {"ωB97M-V": -23.6, "PBE0-D3(BJ)": -18.7, "r²SCAN-D4": -19.9, "ωB97M(2)": -18.7, "CCSD(T)": -20.7}, "agreement": "The 5 values agree on its sign. They span 5 kJ/mol, or 21% of ωB97M-V's.", "its_parts_kJ_per_mol": {"ωB97M-V electronic energy": 12.4, "spin–orbit shift": -45.0, "PBE0-D3(BJ) zero-point energy": 5.6, "heating to 298 K": 3.5}, "PBE0-D3(BJ)_entropy_at_298_K_J_per_mol_K": 129, "ωB97M-V_Gibbs_energy_at_1_bar_kJ_per_mol": {"298 K": -62, "500 K": -88, "700 K": -113}, "D3(BJ)_dispersion's_part_of_PBE0's_value_kJ_per_mol": 8.4}, "barrier": {"path": "One step, in the reactant's spin, in which a hydrogen moves from the centre to the ligand, which leaves. No other mechanism was searched, and one may be faster. No saddle in the product's spin was searched, nor the crossing to it, so the real rate may be higher or lower by powers of ten.", "search": "It's the lowest found in 16 tries with the learned potential OrbMol-v2, refined in PBE0-D3(BJ). It was followed downhill to both sides in PBE0-D3(BJ) too.", "check_against_measurements": "This reaction counts as unchecked, as the check had too few cases like it. A check on 9 measured activation energies (of β-hydride elimination from alkyls of B, Al and Ga, and of the decay of SiH4, Si2H6 and GeH4) missed its marks, as only 5 gave a saddle in PBE0. With ωB97M-V added for such saddles, 9 of the same cases give one, and ωB97M-V is off by a mean of 10 kJ/mol (6.3%), and most on Si2H6, whose saddle lies under its products. Its changes between like molecules are 83% off, and too few are clear for a verdict.", "notes": ["The saddle is a singlet, and leads to products of that spin or to their complex. Reaching the triplet product needs a change of spin, and a saddle in that spin may lie lower."], "from_the_separate_reactants_to_the_saddle_without_tunnelling": {"enthalpy_at_298_K_kJ_per_mol": {"ωB97M-V": 150.8, "PBE0-D3(BJ)": 139.3, "r²SCAN-D4": 135.7, "ωB97M(2)": 147.2, "CCSD(T)": 142.4}, "agreement": "The 5 values agree on its sign. They span 15 kJ/mol, or 10% of ωB97M-V's.", "its_parts_kJ_per_mol": {"ωB97M-V electronic energy": 167.4, "spin–orbit shift": -11.5, "PBE0-D3(BJ) zero-point energy": -5.0, "heating to 298 K": -0.2}, "PBE0-D3(BJ)_entropy_at_298_K_J_per_mol_K": 0, "ωB97M-V_Gibbs_energy_at_1_bar_kJ_per_mol": {"298 K": 151, "500 K": 151, "700 K": 152}, "D3(BJ)_dispersion's_part_of_PBE0's_value_kJ_per_mol": 0.0}, "saddle_in_PBE0-D3(BJ)": {"imaginary_wavenumber_cm⁻¹": 1456, "breaking": [{"bond": "Bi–H", "length_Å": 1.865, "order": 0.72}, {"bond": "Bi–N", "length_Å": 2.292, "order": 0.87}], "forming": [{"bond": "N–H", "length_Å": 1.537, "order": 0.25}], "moving_hydrogen's_intrinsic_charge_e": 0.12, "centre's_intrinsic_charge_e": 0.22, "atoms_Å": "Bi 0.000 0.000 0.000; H 1.019 1.245 0.781; H 0.450 -1.080 1.452; C -1.128 0.601 2.959; N -0.829 -0.503 2.076; H -1.861 1.307 2.542; H -0.211 1.160 3.154; H -1.501 0.235 3.922; H -1.608 -1.135 1.942"}}, "rates": {"method": "Transition-state theory for this one path, with no tunnelling or recrossing. It's capped where the step or its reverse would outrun the collisions of hard spheres 5 Å across. No saddle in the product's spin was searched, nor the crossing to it, so the real rate may be higher or lower by powers of ten. It's the forward rate alone, in the high-pressure limit, so a small molecule at a reactor's pressure can be far slower, and a surface far faster. The rates aren't checked against measurements, and an error of 10 kJ/mol changes one 8-fold at 300 °C. The methods share their entropies, whose error can be tenfold too, and isn't in the spread.", "200 °C": {"log10_of_the_rate_per_s": {"ωB97M-V": -3.7, "PBE0-D3(BJ)": -2.4, "r²SCAN-D4": -2.0, "ωB97M(2)": -3.3, "CCSD(T)": -2.7}, "spread_across_methods_in_powers_of_ten": 1.7, "in_ωB97M-V": {"set_by": "the saddle", "ΔH_kJ_per_mol": 150, "log10_of_the_prefactor_of_exp(−ΔH/RT)_per_s": 12.9}}, "300 °C": {"log10_of_the_rate_per_s": {"ωB97M-V": -0.7, "PBE0-D3(BJ)": 0.4, "r²SCAN-D4": 0.7, "ωB97M(2)": -0.4, "CCSD(T)": 0.1}, "spread_across_methods_in_powers_of_ten": 1.4, "in_ωB97M-V": {"set_by": "the saddle", "ΔH_kJ_per_mol": 149, "log10_of_the_prefactor_of_exp(−ΔH/RT)_per_s": 12.9}}, "400 °C": {"log10_of_the_rate_per_s": {"ωB97M-V": 1.4, "PBE0-D3(BJ)": 2.3, "r²SCAN-D4": 2.6, "ωB97M(2)": 1.7, "CCSD(T)": 2.0}, "spread_across_methods_in_powers_of_ten": 1.2, "in_ωB97M-V": {"set_by": "the saddle", "ΔH_kJ_per_mol": 149, "log10_of_the_prefactor_of_exp(−ΔH/RT)_per_s": 12.9}}}, "species": [{"species": "BiH2(NHMe)", "name": "dihydrido(methylamido)bismuth", "formula": "CH6BiN", "spin": "singlet", "starts_relaxed": {"by the learned potential": 24, "by DFT, until clearly higher": 2}, "in_PBE0-D3(BJ)": {"bonds_to_the_centre": [{"ligand": "H", "count": 1, "distances_Å": {"Bi–H": 1.807}, "bond_order": 0.93, "relaxed_force_constant_N_per_m": 180, "ligand's_intrinsic_charge_e": -0.14}, {"ligand": "H", "count": 1, "distances_Å": {"Bi–H": 1.789}, "bond_order": 0.97, "relaxed_force_constant_N_per_m": 195, "ligand's_intrinsic_charge_e": -0.11}, {"ligand": "NHMe", "count": 1, "distances_Å": {"Bi–N": 2.137}, "bond_order": 0.89, "relaxed_force_constant_N_per_m": 215, "ligand's_intrinsic_charge_e": -0.33}], "angles_degrees": {"H–Bi–H": [89], "H–Bi–N": [91, 96]}, "centre's_charge_e": {"intrinsic": 0.58, "Bader": 1.06}, "dipole_moment_D": 1.15, "highest_filled_level_eV": -6.56, "orbital_gap_eV": 5.73, "zero_point_energy_kJ_per_mol": 173.9, "entropy_at_298_K_J_per_mol_K": 326, "strongest_harmonic_infrared_bands_[cm⁻¹,km/mol]": [[460, 70], [1107, 49], [1754, 280], [1819, 233], [2979, 76]], "atoms_Å": "Bi 0.000 0.000 0.000; H -0.013 1.802 -0.139; H 1.354 0.126 1.163; C -1.389 0.939 2.587; N -1.422 -0.116 1.591; H -1.542 1.952 2.190; H -0.420 0.930 3.090; H -2.154 0.757 3.349; H -2.345 -0.185 1.181"}}, {"species": "BiH", "name": "bismuth monohydride", "formula": "HBi", "spin": "triplet", "⟨S²⟩_in_ωB97M-V": 2.005, "spins_tried": ["singlet", "triplet"], "starts_relaxed": {"by the learned potential": 18, "by DFT, until clearly higher": 2}, "in_PBE0-D3(BJ)": {"bonds_to_the_centre": [{"ligand": "H", "count": 1, "distances_Å": {"Bi–H": 1.792}, "bond_order": 0.99, "relaxed_force_constant_N_per_m": 194, "ligand's_intrinsic_charge_e": -0.09}], "centre's_charge_e": {"intrinsic": 0.09, "Bader": 0.29}, "centre's_intrinsic_spin_population": 2.06, "dipole_moment_D": 0.66, "highest_filled_level_eV": -6.15, "orbital_gap_eV": 3.42, "zero_point_energy_kJ_per_mol": 10.8, "entropy_at_298_K_J_per_mol_K": 214, "strongest_harmonic_infrared_bands_[cm⁻¹,km/mol]": [[1811, 232]], "atoms_Å": "Bi 0.000 0.000 0.000; H -0.210 0.771 1.604"}}, {"species": "MeNH2", "name": "methylamine", "formula": "CH5N", "smiles": "CN", "spin": "singlet"}], "run_times": ["search over shapes, conformers and spins, with the learned potential OrbMol-v2, 3 runs (2 to 9 atoms): 12 to 25 s each on 4 vCPUs (AMD EPYC, Intel Xeon).", "PBE0-D3(BJ) relaxations and vibrations, in the DFT code, 3 runs (2 to 9 atoms): 18 to 173 s each on 4 vCPUs (AMD EPYC).", "single points in four functionals, with PBE0's charges and bond orders, in the DFT code, 4 runs (2 to 9 atoms): 11 to 123 s each on 4 vCPUs (AMD EPYC).", "PBE0 single points without and with spin–orbit coupling, in the DFT code, 4 runs (2 to 9 atoms): 3 to 12 s each on 4 vCPUs (AMD EPYC).", "CCSD(T) in a triple-zeta basis, and MP2 in a quadruple-zeta one, in the DFT code, 2 runs (9 atoms): 23 to 33 s each on 16 vCPUs (AMD EPYC).", "CCSD(T) in a triple-zeta basis, and MP2 in a quadruple-zeta one, in the DFT code, 2 runs (2 to 7 atoms): 5 to 8 s each on 4 vCPUs (AMD EPYC).", "search for the saddle point, with the learned potential OrbMol-v2 (9 atoms): 94 s on 4 vCPUs (AMD EPYC).", "PBE0-D3(BJ) saddle search and vibrations, in the DFT code (9 atoms): 279 s on 4 vCPUs (AMD EPYC)."]}